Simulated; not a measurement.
{"formula": "NdRhIn5", "space_group": "P4/mmm", "property": "orbital make-up of the electronic states", "method": {"name": "r²SCAN, with Löwdin's projections of the states", "program": "our DFT code", "known_error": "In our tests on 61 crystals, our DFT code and VASP agreed within 0.05 eV on a centre and 1 point on a share nine times in ten, but another choice of orbitals often changes a share by 10 to 60% of itself, and typically moves a centre by 0.1 eV, or by 0.3 for an early metal's d and 0.7 for a metal's p."}, "notes": ["Our DFT code projects the states on free atoms' orbitals, made orthogonal by Löwdin's method, and our own script averages over energy, so counts and shares are approximate.", "A shell's centre is the mean energy of the middle 80% of its filled states, over all its element's atoms, and its marks are the means around their 10% and 90% points. Its count includes its share of the bonds, so a formally empty shell has one too.", "Energies are from the Fermi level, and states are counted down to −12 eV, or −17 for Nd 5d, In 5s and In 5p. A shell may have gaps between its marks, so its centre is a mean and needn't be a level. Weight in a distant band can pull a mark far out, and the centre too.", "Densities of states are of both spins, and are converged to about 5%, except beside narrow peaks and in dips. Those at the Fermi level are averaged over about 0.1 eV, so beside a steep edge they take in its tail.", "The rest of the states lies in shells that aren't named, such as most elements' outer s, or in no orbital, as between the atoms. Most metals' empty p shells aren't projected on, so their neighbours' counts and shares take in part of that weight.", "The d shell of Nd is wide enough to take in part of the neighbours' states, so its weight in the filled states and at the Fermi level can be too high.", "These states are calculated without spin–orbit coupling, which would split In 5p.", "The remaining notes are on the crystal's structure and ground state.", "Nd is calculated as trivalent, with its 4f electrons held in the core, so their moment and levels are left out. Its PAW file is pslibrary's, regenerated with an added f projector that was set by agreement with VASP."], "structure": {"cell": {"a": 4.659, "c": 7.569}, "sites": [["Nd", "1a", 0, 0, 0], ["Rh", "1b", 0, 0, 0.5], ["In", "1c", 0.5, 0.5, 0], ["In", "4i", 0, 0.5, 0.3057]], "relaxed_in": "r²SCAN", "starting_structure": "a calculated one from the Materials Project"}, "values": {"filled_shells": {"Nd 5d": {"electrons_per_atom": 2.6, "centre_eV": -2.4, "lower_mark_eV": -6.0, "upper_mark_eV": -0.6}, "Rh 4d": {"electrons_per_atom": 8.5, "centre_eV": -2.53, "lower_mark_eV": -4.1, "upper_mark_eV": -1.3}, "In 5s": {"electrons_per_atom": 1.1, "centre_eV": -5.83, "lower_mark_eV": -8.4, "upper_mark_eV": -2.6}, "In 5p": {"electrons_per_atom": 1.9, "centre_eV": -3.21, "lower_mark_eV": -7.2, "upper_mark_eV": -0.8}}, "states_at_the_fermi_level_per_eV_per_atom": 0.26, "mean_states_per_eV_per_atom_in_ranges_from_the_fermi_level": {"−1.5 to 0 eV": 0.44, "−0.3 to 0 eV": 0.28, "0 to 0.3 eV": 0.28, "0 to 1.5 eV": 0.4}, "shares_at_the_fermi_level_percent": {"In 5p": 50, "Nd 5d": 20, "Rh 4d": 16, "In 5s": 11, "the rest": 3}, "states_at_the_fermi_level_per_eV_per_atom_of_its_element": {"Nd 5d": 0.38, "Rh 4d": 0.29, "In 5s": 0.04, "In 5p": 0.18}}, "ground_state": {"method": "r²SCAN", "program": "our DFT code", "energy_above_hull_meV_per_atom": 0, "magnetic_order_without_4f_moments": "none"}, "notes_on_the_results": {"notes": ["Within 1.5 eV of the Fermi level the density of states, per eV and atom and averaged over about 0.1 eV, is highest (0.85) at the lower end of that range. Within 1.5 eV of the Fermi level it is lowest (0.25) at +0.10 eV."]}, "run_times": {"this_property": ["Our DFT code, r²SCAN single point with density of states (7 atoms, 320 k-points, 1,764-point k-mesh for the density of states): 35 s on 4 vCPUs (AMD EPYC)."]}}